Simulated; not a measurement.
{"formula": "Ti5Pt6Cu", "space_group": "Immm", "property": "plasma frequency and Fermi velocity", "method": {"name": "r²SCAN", "program": "The DFT code and BoltzTraP2 26.3.1", "known_error": "In our tests on 28 metals, its plasma frequencies missed the measured ones by 13% in the median and were mostly too high, most of all in the magnets Fe and FeSn, at 1.7 and 2.6 times the measured."}, "notes": ["BoltzTraP2 interpolated the bands from 1782 irreducible k-points. The sums over the Fermi surface are at 300 K, without spin–orbit coupling. The plasma frequency is Drude's, unscreened. All electrons are taken to have one mean free path λ, which isn't calculated. Correlations that make electrons heavier are left out.", "These are the figures of the magnetic order that is given, and can change much with that order.", "The remaining notes are on the crystal's structure and ground state.", "r²SCAN can give a metal moments that are too large, or that the real one lacks, and can choose the wrong order."], "values": {"plasma_frequency_eV": 2.63, "rms_fermi_velocity_1e5_m_per_s": 2.63, "resistivity_times_mean_free_path_1e-16_ohm_m2": 23.5, "lowest_plasma_frequency_eV": 2.2, "highest_plasma_frequency_eV": 3.05, "resistivity_times_mean_free_path_along_best_axis_1e-16_ohm_m2": 16.8, "resistivity_times_mean_free_path_along_worst_axis_1e-16_ohm_m2": 29.4}, "structure": {"cell": {"a": 3.965, "b": 7.603, "c": 11.951}, "sites": [["Ti", "2a", 0, 0, 0], ["Ti", "4i", 0, 0, 0.3355], ["Ti", "4j", 0.5, 0, 0.1634], ["Pt", "4h", 0, 0.2444, 0.5], ["Pt", "8l", 0, 0.2518, 0.1673], ["Cu", "2d", 0.5, 0, 0.5]], "relaxed_in": "r²SCAN", "starting_structure": "a calculated one from the Alexandria database"}, "ground_state": {"method": "r²SCAN", "program": "dft", "energy_above_hull_meV_per_atom": 41, "magnetic_order": "antiferromagnetic"}, "notes_on_the_results": {"notes": ["The plasma frequency is 3.05 eV along a, 2.58 along c and 2.20 along b, with a root mean square of 2.63. On their own k-mesh, these sums have 0.58 states per eV and atom at the Fermi level.", "The resistivity times λ is 16.8 × 10⁻¹⁶ Ω m² along a, 29.1 along b and 29.4 along c, with a harmonic mean of 23.5."]}, "run_times": {"this_property": ["r²SCAN single point with band energies, 21 runs (24 atoms, 270 k-points, spin-polarised): from 50 s (bands at 48 k-points) to 3.7 min (bands at 255 k-points) on 16 vCPUs, summing to 38 min.", "BoltzTraP2, band interpolation and Boltzmann transport, 5 runs (24 atoms): from 4 s (28 bands, 48 irreducible k-points) to 30 s (30 bands, 1,782 irreducible k-points) on 4 vCPUs, summing to 64 s.", "Together these used 10 vCPU-hours."]}}